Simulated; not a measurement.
{"formula": "ScAlIrO6", "space_group": "P-31c", "property": "magnetic ground state among collinear orders", "method": {"name": "r²SCAN", "program": "dft", "known_error": "On insulators without a U in our tests, it told rightly whether a magnet has a net moment or is an antiferromagnet in 124 of 135, missed measured ordered moments by 0.4 μB on average, and gave an order to 9 of 22 that really have none. Its competing phases and elements may have used any of our builds. Put on one zero, their energies agreed within 0.13 meV per atom in nine of ten, but about one magnetic run in fifty ended in another state."}, "notes": ["The moments are spins alone, and a site's is that within a sphere whose radius is about 0.4 of its atom's shortest bond. That holds only a third to three quarters of a 4d or 5d ion's spin.", "The values with spin–orbit coupling rest on a further run, with no atom moved and the spins started along c. All the others leave it out.", "With spin–orbit coupling a gap in r²SCAN is usually too narrow, so it needn't be nearer the real one than the gap without.", "The magnetic orders were compared without spin–orbit coupling, which is strong on Ir, and can change which is lowest."], "caution": "Some of these results are doubtful; see the notes after them.", "structure": {"cell": {"a": 4.949, "c": 9.062}, "sites": [["Sc", "2b", 0, 0, 0], ["Al", "2c", "1/3", "2/3", 0.25], ["Ir", "2d", "2/3", "1/3", 0.25], ["O", "12i", 0.005, 0.3534, 0.1365]], "relaxed_in": "r²SCAN", "starting_structure": "a calculated one from the Alexandria database"}, "values": {"magnetic_order": "antiferromagnetic", "net_moment_μB_per_formula_unit": 0.0, "site_moments_μB": {"Ir": [1.05, -1.05], "O": [0.16, -0.16]}, "with_spin_orbit": {"sizes_of_spin_moments_μB": {"Ir": 0.98, "O": 0.15}}, "without_it_on_the_same_k_points": {"sizes_of_spin_moments_μB": {"Ir": 1.05, "O": 0.16}}, "list_of_orders": [{"order": "the ground state's order (spins opposed in 2/3 of the Ir–Ir pairs at 4.95 Å, 2/3 at 5.36 Å and 1/3 at 7.30 Å)", "energy_meV_per_magnetic_atom": -96}, {"order": "spins opposed in 2/3 of the Ir–Ir pairs at 4.95 Å, 2/3 at 5.36 Å and none at 7.30 Å", "energy_meV_per_magnetic_atom": -93}, {"order": "spins opposed in 2/3 of the Ir–Ir pairs at 4.95 Å, half at 5.36 Å and half at 7.30 Å", "energy_meV_per_magnetic_atom": -93}, {"order": "spins opposed in 2/3 of the Ir–Ir pairs at 4.95 Å, 1/3 at 5.36 Å and all at 7.30 Å", "energy_meV_per_magnetic_atom": -93}, {"order": "parallel spins", "energy_meV_per_magnetic_atom": 0}]}, "ground_state": {"method": "r²SCAN", "program": "dft", "energy_above_hull_meV_per_atom": 56}, "notes_on_the_results": {"notes": ["By their coarse meshes of k-points, the list's energies can be several meV off.", "The magnetic order is undecided, since the states that were compared may fill their orbitals differently. The values are for the one that ends lowest. Spins are opposed in 2/3 of the Ir–Ir pairs at 4.95 Å and in 2/3 at 5.36 Å.", "This is the lowest state found from eight collinear starts. The list's distances and energies, per Ir, are from rougher runs with fewer k-points, on the structure relaxed from parallel spins. With the two compared states relaxed and with the full k-points, this state lies 98 meV per Ir below parallel spins. The list leaves out further states, from −23 up. In the list, the state at 0 is a metal.", "This order drops a symmetry axis through the Ir ions, whose partly filled d level can then take a filling of its orbitals that parallel spins may have missed. So its difference from parallel spins may not be a coupling of the spins, and the order is in doubt.", "The ground state's band edges weren't searched for again with spin–orbit coupling, so its gap with that may be too wide.", "Without a U, the gap in r²SCAN of a compound with moments on an open d shell can be several times too narrow."]}}